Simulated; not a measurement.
{"formula": "PbYbCuSe3", "space_group": "Pnma", "property": "orbital make-up of the electronic states", "method": {"name": "r²SCAN, with Löwdin's projections of the states", "program": "our DFT code", "known_error": "In our tests on 61 crystals, our DFT code and VASP agreed within 0.05 eV on a centre and 1 point on a share nine times in ten, but another choice of orbitals often changes a share by 10 to 60% of itself, and typically moves a centre by 0.1 eV, or by 0.3 for an early metal's d and 0.7 for a metal's p."}, "notes": ["Our DFT code projects the states on free atoms' orbitals, made orthogonal by Löwdin's method, and our own script averages over energy, so counts and shares are approximate.", "A shell's centre is the mean energy of the middle 80% of its filled states, over all its element's atoms, and its marks are the means around their 10% and 90% points. Its count includes its share of the bonds, so a formally empty shell has one too.", "Energies are from the Fermi level, and states are counted down to −12 eV, or −17 for Pb 6s, Pb 6p, Yb 5d and Se 4p. A shell may have gaps between its marks, so its centre is a mean and needn't be a level. Weight in a distant band can pull a mark far out, and the centre too.", "Densities of states are of both spins, and are converged to about 5%, except beside narrow peaks and in dips. Those at the Fermi level are averaged over about 0.1 eV, so beside a steep edge they take in its tail.", "The rest of the states lies in shells that aren't named, such as most elements' outer s, or in no orbital, as between the atoms. Most metals' empty p shells aren't projected on, so their neighbours' counts and shares take in part of that weight.", "The d shell of Yb is wide enough to take in part of the neighbours' states, so its weight in the filled states and at the Fermi level can be too high.", "These states are calculated without spin–orbit coupling, which would split Pb 6p, Se 4p and Yb 4f.", "The remaining notes are on the crystal's structure and ground state.", "r²SCAN binds trivalent Yb too weakly, by about 0.6 eV for each Yb atom beyond its usual error, and divalent YbCl₂ by 0.4, in our tests against measurement. It also puts Yb's filled 4f levels too high, which narrows the gap of a compound of divalent Yb or closes it.", "r²SCAN can give a metal moments that are too large, or that the real one lacks, and can choose the wrong order."], "caution": "The crystal's structure or ground state is in some doubt; see the notes after the results.", "structure": {"cell": {"a": 10.632, "b": 4.016, "c": 13.605}, "sites": [["Pb", "4c", 0.2226, 0.25, 0.0069], ["Yb", "4c", 0.4818, 0.25, 0.243], ["Cu", "4c", 0.2643, 0.25, 0.7226], ["Se", "4c", 0.091, 0.25, 0.6069], ["Se", "4c", 0.2349, 0.25, 0.327], ["Se", "4c", 0.4509, 0.25, 0.6157]], "relaxed_in": "r²SCAN", "starting_structure": "a calculated one from the Materials Project"}, "values": {"filled_shells": {"Pb 6s": {"electrons_per_atom": 1.9, "centre_eV": -7.52, "lower_mark_eV": -8.8, "upper_mark_eV": -2.2}, "Pb 6p": {"electrons_per_atom": 1.4, "centre_eV": null, "lower_mark_eV": null, "upper_mark_eV": -1.2}, "Yb 5d": {"electrons_per_atom": 2.0, "centre_eV": null, "lower_mark_eV": null, "upper_mark_eV": -0.9}, "Yb 4f": {"electrons_per_atom": 13.4, "centre_eV": -1.2, "lower_mark_eV": -1.8, "upper_mark_eV": -0.6}, "Cu 3d": {"electrons_per_atom": 9.7, "centre_eV": -2.08, "lower_mark_eV": -3.3, "upper_mark_eV": -0.7}, "Se 4p": {"electrons_per_atom": 4.6, "centre_eV": -2.54, "lower_mark_eV": -4.4, "upper_mark_eV": -0.6}}, "states_at_the_fermi_level_per_eV_per_atom": 0.69, "mean_states_per_eV_per_atom_in_ranges_from_the_fermi_level": {"−1.5 to 0 eV": 2.11, "−0.3 to 0 eV": 0.7, "0 to 0.3 eV": 0.55, "0 to 1.5 eV": 0.11}, "shares_at_the_fermi_level_percent": {"Yb 4f": 55, "Se 4p": 29, "Cu 3d": 12, "Yb 5d": 1, "Pb 6p": 1, "Pb 6s": 1, "the rest": 1}, "states_at_the_fermi_level_per_eV_per_atom_of_its_element": {"Pb 6s": 0.038, "Pb 6p": 0.05, "Yb 5d": 0.06, "Yb 4f": 2.27, "Cu 3d": 0.48, "Se 4p": 0.4}}, "ground_state": {"method": "r²SCAN", "program": "our DFT code", "energy_above_hull_meV_per_atom": 13, "magnetic_order": "antiferromagnetic"}, "notes_on_the_results": {"notes": ["Part of Pb 6p lies far down, among the s bands, which pull its lower mark down to −11.6 eV, and can pull its centre too, which comes out at −3.95 eV, so neither is given as a value.", "Part of Yb 5d lies far down, among the s bands, which pull its lower mark down to −12.8 eV, and can pull its centre too, which comes out at −4.91 eV, so neither is given as a value.", "Within 1.5 eV of the Fermi level the density of states, per eV and atom and averaged over about 0.1 eV, is highest (5.62) at −1.35 eV. It stays above half of that from −1.48 to −1.18 eV. Within 1.5 eV of the Fermi level it is lowest (0.000) at +1.10 eV.", "The remaining notes are on the crystal's structure and ground state.", "In its magnetic order, a distortion strains the crystal by up to 0.2%, which is averaged out in the structure that is given.", "With an open 4f shell on Yb, the crystal may really have a gap: in our tests r²SCAN left none in NaYbS₂, to which HSE06 gave 2.2 eV."]}, "run_times": {"this_property": ["Our DFT code, r²SCAN single point with density of states (48 atoms, 60 k-points, 280-point k-mesh for the density of states, spin-polarised): 67 min on 32 vCPUs (Intel Xeon)."]}}